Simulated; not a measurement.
{"formula": "SrNi2Cu", "space_group": "R3m", "property": "Bader charges", "method": {"name": "r²SCAN, with Bader's analysis of the density", "program": "our DFT code", "known_error": "In our tests on over 100 crystals, our DFT code's and VASP's mean charges of an element differed by 0.01 e in the median, and by about 0.3 e at most, in perchlorates, where our DFT code's match a calculation with all the electrons."}, "notes": ["A Bader charge is not an oxidation state: in a salt it's usually smaller, and in an alloy it also counts how the atoms share the space.", "Our own script averages the atoms' charges, and gives any maximum of the density on a bond between two like atoms of a non-metal or metalloid to those atoms.", "Electrons between the atoms, as in an electride, count as an atom's unless the density has a maximum there."], "caution": "The crystal's structure or ground state is in some doubt; see the notes after the results.", "structure": {"cell": {"a": 4.073, "c": 15.43}, "sites": [["Sr", "3a", 0, 0, 0], ["Ni", "3a", 0, 0, 0.1866], ["Ni", "3a", 0, 0, 0.5074], ["Cu", "3a", 0, 0, 0.8124]], "relaxed_in": "r²SCAN", "starting_structure": "a calculated one from the Alexandria database"}, "values": {"mean_charges_e": {"Sr": 1.34, "Ni": -0.47, "Cu": -0.41}, "mean_basin_volumes_Å3": {"Sr": 20.4, "Ni": 18.1, "Cu": 17.4}}, "ground_state": {"method": "r²SCAN", "program": "our DFT code", "energy_above_hull_meV_per_atom": 15, "magnetic_order": "ferromagnetic", "kind_of_order_is_decided_in_this_method": false}, "notes_on_the_results": {"notes": ["The remaining notes are on the crystal's structure and ground state.", "The magnetic order is undecided, since the lowest states are too close to rank with confidence. DFT often gives a metal weak moments that the real one lacks, so this one's may not be real."]}, "run_times": {"this_property": ["Our DFT code, r²SCAN single point with Bader charges (4 atoms, 4,000 k-points, spin-polarised): 69 s on 16 vCPUs (AMD EPYC)."]}}